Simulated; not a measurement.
{"formula": "La2ZnSi3", "space_group": "P-6m2", "property": "electric field gradients and quadrupole couplings", "method": {"name": "r²SCAN", "program": "dft", "known_error": "In our tests on 74 crystals, 83 quadrupole couplings of various elements lay typically 10% from the measured ones, and within 25% four times in five, though small ones can be far off."}, "notes": ["The gradients are for atoms at rest. Vzz is the tensor's principal value of largest size. A coupling is the size of eQVzz/h, for the isotope's tabulated quadrupole moment Q (Stone, IAEA, INDC(NDS)-0833, 2021). A site's number counts its element's sites in the structure's order."], "caution": "Some of these results are doubtful; see the notes after them.", "values": {"sites": {"La": {"Vzz_1e21_V_per_m2": 1.26, "asymmetry": 0.0, "Vzz_axis": "along c", "isotope": "139La", "quadrupole_coupling_size_MHz": 6.26, "highest_NQR_line_MHz": 1.34}, "Zn": {"Vzz_1e21_V_per_m2": 5.3, "asymmetry": 0.0, "isotope": "67Zn", "quadrupole_coupling_size_MHz": 15.6, "highest_NQR_line_MHz": 4.69}, "Si1": {"Vzz_1e21_V_per_m2": -3.62, "asymmetry": 0.0}, "Si2": {"Vzz_1e21_V_per_m2": -0.41, "asymmetry": 0.0}, "Si3": {"Vzz_1e21_V_per_m2": -3.42, "asymmetry": 0.0}}}, "structure": {"cell": {"a": 4.173, "c": 8.735}, "sites": [["La", "2g", 0, 0, 0.2566], ["Zn", "1c", "1/3", "2/3", 0], ["Si", "1d", "1/3", "2/3", 0.5], ["Si", "1e", "2/3", "1/3", 0], ["Si", "1f", "2/3", "1/3", 0.5]], "relaxed_in": "r²SCAN", "starting_structure": "a calculated one, made by putting other elements into a structure from the Materials Project or the Crystallography Open Database and relaxing it with the learned potential PET-OMat"}, "ground_state": {"method": "r²SCAN", "program": "dft", "energy_above_hull_meV_per_atom": 7, "magnetic_order": "none"}, "notes_on_the_results": {"notes": ["At Zn, Si1, Si2 and Si3, a coarser mesh of k-points may change the gradient by up to a quarter, or by 0.04 × 10²¹ V/m² where it is small.", "The remaining notes are on the crystal's structure and ground state.", "The crystal lies 7 meV per atom above another structure of this formula, one from Alexandria in space group Fmmm."]}, "run_times": {"this_property": ["r²SCAN single point with electric field gradients (6 atoms, 4,000 k-points): 12 s on 16 vCPUs (AMD EPYC).", "r²SCAN single point with electric field gradients (6 atoms, 1,800 k-points): 25 s on 4 vCPUs (AMD EPYC).", "Together these used 4.9 vCPU-minutes."]}}